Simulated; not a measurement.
{"series": "Core levels of the products of the adsorption of single atoms on α-cristobalite SiO₂(101) with 2.4 OSiMe₃ and 2.4 OH per nm²", "what_changes": "the element", "about": "These values are gathered from the members' own records, and the series may have further members that aren't given here. A pair of members is compared in the methods that have both. The methods disagree on it if two put it in opposite orders, each by more than any stated margin, and it's otherwise too close to tell if one is within that margin. Signs are counted likewise. A percentage is null where the mean size is within the margin. Agreement between methods doesn't show that they're right.", "quantities": [{"quantity": "shift from the substrate's own line, of a surface atom that the species has changed, in eV", "methods_and_checks": ["Plane-wave PAW DFT in VASP 6.6.1, as the difference of total energies with and without a core hole, corrected on a surface for the hole's periodic images. Each functional takes the same structure, which r²SCAN+rVV10 in our DFT code relaxed, mostly from a learned potential's proposal. Each element's binding energies are tied to one measured line, so the functionals' agreement on their size shows little, and it's their changes between members that test them. The runs have a frozen core, and on our test molecules r²SCAN's 2p shifts of Al, Si, P and S were on average 6 to 7% larger than all-electron PySCF's, by up to 0.6 eV, and some metals' were off by as large a share or more. A small shift whose initial- and final-state parts nearly cancel can be off by a larger one. A member with unlike atoms of an element gives the sort that its note names. Unless the quantity names an element, that atom can be of another element from one member to the next, as the one that binds comes first. Outside metals each face has its own zero, its vacuum level, so a change of binding energy between faces includes that of their potentials, and spectra wouldn't show it as it stands. Members can differ in their site and coverage, and their own records have the known errors."], "members": [{"member": "H", "note": "2p3/2 of surface Si bonded to O and 2 C; its sort is unchecked against measurements", "r²SCAN": -1.74, "HSE06": -1.72, "PBEsol": -1.52}, {"member": "O", "note": "2p3/2 of surface Si bonded to O and 2 C, and to O of the species; its sort is unchecked against measurements", "r²SCAN": -1.2, "HSE06": -1.2, "PBEsol": -1.05}, {"member": "S", "note": "2p3/2 of surface Si bonded to O and 2 C, and to S of the species; its sort is unchecked against measurements", "r²SCAN": -1.84, "HSE06": -1.83, "PBEsol": -1.67}], "agreement": {"margin": 0.1, "all methods": {"on_each_member's_sign": {"agree": 3, "disagree": 0}, "on_each_pair's_order": {"agree": 2, "disagree": 0, "too_close_to_tell": 1}}, "HSE06 against r²SCAN": {"on_each_member's_sign": {"agree": 3, "disagree": 0}, "on_each_pair's_order": {"agree": 2, "disagree": 0, "too_close_to_tell": 1}, "mean_difference": 0.01, "mean_absolute_difference_as_percent_of_the_mean_size": 0.6, "mean_absolute_difference_in_changes_between_members_as_percent_of_their_mean_size": 3.1}, "PBEsol against r²SCAN": {"on_each_member's_sign": {"agree": 3, "disagree": 0}, "on_each_pair's_order": {"agree": 2, "disagree": 0, "too_close_to_tell": 1}, "mean_difference": 0.18, "mean_absolute_difference_as_percent_of_the_mean_size": 11.3, "mean_absolute_difference_in_changes_between_members_as_percent_of_their_mean_size": 10.9}}}]}